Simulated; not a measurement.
{"formula": "K2ScU3O11", "space_group": "C2/c", "property": "Bader charges", "method": {"name": "r²SCAN+U (U = 1 eV on uranium), with Bader's analysis of the density", "program": "our DFT code", "known_error": "In our tests on over 100 crystals, our DFT code's and VASP's mean charges of an element differed by 0.01 e in the median, and by about 0.3 e at most, in perchlorates, where our DFT code's match a calculation with all the electrons."}, "notes": ["Sites are numbered by element in the order of the structure's list, and are given only where an element's atoms differ by 0.05 e or more.", "A Bader charge is not an oxidation state: in a salt it's usually smaller, and in an alloy it also counts how the atoms share the space.", "Our own script averages the atoms' charges, and gives any maximum of the density on a bond between two like atoms of a non-metal or metalloid to those atoms.", "The values leave out spin–orbit coupling.", "The remaining notes are on the crystal's structure and ground state.", "The ground state's moments on uranium are the spins alone, without the orbital moments that spin–orbit coupling brings. The real moments on uranium, and their order, may be quite different, or they may vanish.", "In our tests on UO₂, CeO₂ and CeF₃, the gap in r²SCAN+U was about 1 to 3 eV too narrow (against the measured gaps in Chen and Kaltsoyannis, J. Phys. Chem. C 126, 11426, 2022; Lukens et al., Chemical Science, 2023; and Itoh et al., Journal of Luminescence, 2009).", "With spin–orbit coupling a gap in r²SCAN+U is usually too narrow, so it needn't be nearer the real one than the gap without.", "r²SCAN+U can choose the wrong magnetic order, or give one to a crystal that really has none.", "With a U, an order of the f orbitals can distort a crystal far more than it really does."], "caution": "The crystal's structure or ground state is in some doubt; see the notes after the results.", "structure": {"cell": {"a": 11.875, "b": 6.779, "c": 13.032, "beta": 107.77}, "sites": [["K", "8f", 0.0769, 0.2462, 0.4863], ["Sc", "4c", 0.25, 0.25, 0], ["U", "4e", 0, 0.8842, 0.25], ["U", "8f", 0.1818, 0.4309, 0.2493], ["O", "4e", 0, 0.4973, 0.25], ["O", "8f", 0.0877, 0.1324, 0.9087], ["O", "8f", 0.1278, 0.1286, 0.2466], ["O", "8f", 0.1556, 0.2535, 0.7119], ["O", "8f", 0.1558, 0.3969, 0.0952], ["O", "8f", 0.2255, 0.4852, 0.4034]], "relaxed_in": "r²SCAN+U (U = 1 eV on uranium)", "starting_structure": "a guess, made by putting other elements into another crystal's structure, and relaxing or resizing it with learned potentials"}, "values": {"mean_charges_e": {"K": 0.87, "Sc": 2.16, "U": 2.98, "O": -1.17}, "charges_of_unlike_sites_e": {"U1": 2.86, "U2": 3.04, "O1": -1.18, "O2": -1.21, "O3": -1.19, "O4": -1.18, "O5": -1.13, "O6": -1.12}, "mean_basin_volumes_Å3": {"K": 19.1, "Sc": 8.7, "U": 14.3, "O": 14.5}}, "ground_state": {"method": "r²SCAN+U", "program": "our DFT code", "energy_above_hull_meV_per_atom": 15, "magnetic_order": "antiferromagnetic", "kind_of_order_is_decided_in_this_method": false}, "notes_on_the_results": {"notes": ["The remaining notes are on the crystal's structure and ground state.", "The crystal's relaxation began in space group R32 with 34 atoms in the primitive cell, and didn't keep that symmetry.", "The magnetic order is undecided, since the lowest states are too close to rank with confidence.", "The ground state's band edges weren't searched for again with spin–orbit coupling, so its gap with that may be too wide."]}, "run_times": {"this_property": ["Our DFT code, r²SCAN+U single point with Bader charges (34 atoms, 96 k-points, spin-polarised): 8.1 min on 16 vCPUs (Intel Xeon)."]}}